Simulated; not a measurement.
{"formula": "Zr(AsO4)F", "space_group": "C2/m", "property": "elastic stiffness", "method": {"name": "r²SCAN, from the stresses under strains of about 1% with the atoms relaxed, at 0 K", "program": "dft", "known_error": "In our tests of r²SCAN on semiconductors and insulators without moments, the bulk modulus was typically 6% from the measured one (167 crystals), and the shear modulus 4%, mostly too high (57)."}, "notes": ["The constants are the independent ones, in Voigt's notation, with x along a and y in the plane of a and b.", "The first three moduli are a polycrystal's, as Hill's means of Reuss's and Voigt's bounds, and they give the sound speeds and the Debye temperature. The hydrostatic bulk modulus is a single crystal's, in the limit of zero pressure. The minimum conductivity is Cahill's estimate of what vibrations alone would carry in the same solid fully disordered, at high temperature, and isn't the crystal's.", "An elastically stable crystal can still have unstable vibrations.", "The remaining notes are on the crystal's structure and ground state.", "The gap in r²SCAN is typically 20 to 30% too narrow, by our tests."], "values": {"bulk_modulus_GPa": 122, "shear_modulus_GPa": 54.2, "young_modulus_GPa": 142, "poisson_ratio": 0.31, "elastically_stable": true, "elastic_constants_GPa": {"C11": 212, "C12": 51.9, "C13": 104, "C22": 271, "C23": 54.2, "C33": 237, "C44": 27.4, "C55": 67.0, "C66": 39.5, "C15": 35.5, "C25": 3.4, "C35": 29.6, "C46": -3.0}, "density_g_per_cm3": 4.55, "hydrostatic_bulk_modulus_GPa": 118, "bulk_modulus_bounds_GPa": [118, 127], "shear_modulus_bounds_GPa": [47.5, 60.8], "universal_anisotropy_index": 1.5, "bulk_over_shear_modulus": 2.26, "young_moduli_along_x_y_z_GPa": [155, 253, 180], "linear_compressibilities_along_x_y_z_per_TPa": [3.35, 2.58, 2.54], "longitudinal_sound_speed_km_per_s": 6.54, "transverse_sound_speed_km_per_s": 3.45, "mean_sound_speed_km_per_s": 3.86, "debye_temperature_K": 489, "minimum_lattice_thermal_conductivity_W_per_m_K": 1.4}, "structure": {"cell": {"a": 8.833, "b": 6.705, "c": 6.443, "beta": 107.53}, "sites": [["Zr", "4i", 0.2155, 0, 0.1188], ["As", "4i", 0.3501, 0, 0.7072], ["O", "4i", 0.231, 0, 0.4547], ["O", "4i", 0.4574, 0, 0.2646], ["O", "8j", 0.1956, 0.3145, 0.1406], ["F", "4i", 0.0247, 0, 0.8334]], "relaxed_in": "r²SCAN", "starting_structure": "a calculated one from the Alexandria database"}, "ground_state": {"method": "r²SCAN", "program": "dft", "energy_above_hull_meV_per_atom": 0, "magnetic_order": "none"}, "run_times": {"this_property": ["r²SCAN relaxation in a fixed cell for the elastic constants, 9 runs (14 atoms, 147 k-points): from 14 s to 23 s (both of those: 6 steps) on 16 vCPUs (AMD EPYC), summing to 2.7 min."]}}